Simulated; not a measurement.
{"formula": "MnMoO4", "space_group": "C2/m", "property": "an error bar on a formation energy", "method": {"name": "BEEF-vdW's ensemble, starting from the crystal as relaxed in r²SCAN+U (U = 1.7 eV on Mn and 2.7 eV on Mo)", "program": "VASP 6.6.1", "settings": {"compare": "elements"}, "run_in": "BEEF-vdW", "as_run": ["Energies in BEEF-vdW, by VASP. Each spread is one standard deviation over its ensemble of functionals, with the structures and densities held.", "The crystal was relaxed again in BEEF-vdW, from its ground state's magnetic order, and its volume grew by 3.6%."], "by_quantity": ["formation energy: BEEF-vdW, with its ensemble's spread"], "in_general": "The crystal, its elements and competing phases are relaxed in BEEF-vdW, which has an ensemble of variants (Wellendorff et al., 2012). All variants are GGAs with the same dispersion, so their spread misses shared errors. Of our 124 nonmagnetic compounds, 65% had a measured enthalpy within one spread. BEEF-vdW's formation enthalpies averaged 0.18 eV per atom too shallow for insulators, 0.12 for carbides, nitrides and borides, and about right for intermetallics. VASP gives the energies, their parts, forces and stresses, and ASE makes the ensemble's members from the parts. Our own scripts step the structures to their minima, take differences between phases, and work out the members' spread and shares."}, "notes": ["Energies in BEEF-vdW, by VASP. Each spread is one standard deviation over its ensemble of functionals, with the structures and densities held.", "It wasn't set against any competing phase.", "All the ensemble's functionals are GGAs, so its spread leaves out what a U or exact exchange would do to d or f electrons with moments. Our 124 test compounds had no moments."], "structure": {"cell": {"a": 10.531, "b": 9.528, "c": 7.174, "beta": 106.48}, "sites": [["Mn", "4g", 0, 0.1835, 0], ["Mn", "4i", 0.2058, 0, 0.3628], ["Mo", "4h", 0, 0.2501, 0.5], ["Mo", "4i", 0.2696, 0, 0.9057], ["O", "4i", 0.1424, 0, 0.0367], ["O", "4i", 0.1995, 0, 0.652], ["O", "8j", 0.0419, 0.1531, 0.3094], ["O", "8j", 0.1361, 0.348, 0.03], ["O", "8j", 0.1378, 0.3539, 0.6073]], "relaxed_in": "r²SCAN+U (U = 1.7 eV on Mn and 2.7 eV on Mo)", "starting_structure": "a measured one from the Crystallography Open Database"}, "values": {"formation_energy_in_BEEF-vdW_in_eV_per_atom": -1.941, "spread_of_the_formation_energy_over_BEEF-vdW's_ensemble_in_eV_per_atom": 0.24}, "notes_on_the_results": {"notes": ["The crystal was relaxed again in BEEF-vdW, from its ground state's magnetic order, and its volume grew by 3.6%.", "Formation energy: −1.941 eV per atom, with a spread of 0.240, from α-Mn (space group I-43m, taken as ferrimagnetic, unlike the real metal), bcc Mo (space group Im-3m) and O₂ molecules.", "BEEF-vdW is run without the Hubbard U that the ground state had on Mn and Mo, so a partly filled shell's gap may shrink or close."], "on_the_method": {"uncertainty_of_the_calculation": {"formation energy": "0.24 eV per atom"}}}, "run_times": {"this_calculation": ["VASP, BEEF-vdW single point, 2 runs (48 atoms, spin-polarised): 8.3 min (8 k-points, light settings) and 29 min (30 k-points) on 32 vCPUs (AMD EPYC).", "The learned potential PET-OMat, finite-difference Hessian to precondition DFT's relaxation (48 atoms): 15 s on 4 vCPUs (AMD EPYC).", "VASP, BEEF-vdW relaxation (48 atoms, 8 k-points, spin-polarised, 4 steps): 69 min on 32 vCPUs (Intel Xeon).", "VASP, BEEF-vdW single point with its error ensemble, 2 runs (spin-polarised): 26 min (48 atoms, 30 k-points) and 30 min (29 atoms, 6×6×6 k-mesh) on 32 vCPUs (AMD EPYC).", "VASP, BEEF-vdW single point with its error ensemble, 2 runs: 14 s (1 atom, 19×19×19 k-mesh) and 4.4 min (2 atoms, 1 k-point, spin-polarised) on 16 vCPUs (AMD EPYC).", "Together these used 88 vCPU-hours."]}}